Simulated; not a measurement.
{"formula": "Ge3N4", "space_group": "Fd-3m", "property": "relaxed structure and ground state", "method": {"name": "PBE", "program": "VASP 6.6.1", "in_general": "The crystal is relaxed with density functional theory in VASP, a plane-wave PAW code, using PBE, a GGA functional, with spin. DFT starts from a learned potential's guess (PET-MAD or PET-OMat) where that lies near the starting structure, and from the starting structure too where the guess goes far. A few collinear magnetic orders are tried wherever a moment survives, and the relaxation keeps the starting symmetry unless such an order lowers it. All this is at 0 K, for perfectly ordered crystals, without zero-point energy, spin–orbit coupling, a Hubbard U or long-range dispersion forces. VASP gives the energies, forces and stresses, and our own optimiser moves the atoms and the cell, with the stress corrected for the finite cutoff."}, "values": {"volume_Å3_per_atom": 10.27, "density_g_per_cm3": 6.33, "formation_energy_eV_per_atom": 0.104, "band_gap_eV": 1.86, "least_direct_gap_eV": 1.87, "magnetic_order": "none"}, "structure": {"origin_choice": 2, "cell": {"a": 8.316}, "sites": [["Ge", "8a", 0.125, 0.125, 0.125], ["Ge", "16d", 0.5, 0.5, 0.5], ["N", "32e", 0.2582, 0.2582, 0.2582]], "relaxed_in": "PBE", "starting_structure": "a calculated one from the Materials Project", "before_relaxation": {"space_group": "Fd-3m", "origin_choice": 2, "cell": {"a": 8.312}, "sites": [["Ge", "8a", 0.125, 0.125, 0.125], ["Ge", "16d", 0.5, 0.5, 0.5], ["N", "32e", 0.2582, 0.2582, 0.2582]]}}, "notes_on_the_results": {"notes": ["Relaxed Ge₃N₄: space group Fd-3m, 14 atoms in the primitive cell, 10.27 Å³ per atom, 6.33 g/cm³", "Neighbours: Ge1 has 4 N at 1.92 Å [GeN₄ tetrahedron]. Ge2 has 6 N at 2.01 Å [GeN₆ octahedron, angles 86 to 94°]. N has 4 Ge (1 at 1.92 and 3 at 2.01 Å). The shortest Ge–Ge distance is 2.94 Å.", "Formation energy: 0.104 eV per atom, from Ge (space group Fd-3m) and N₂ molecules.", "Magnetism: no moments survive from a start with parallel spins.", "Band gap (PBE): 1.86 eV, indirect, from a point near k = (0.56, 0.56, 0) to Γ. The least direct gap is 1.87 eV, at Γ. Here k is in the reciprocal axes of the conventional cell."]}, "run_times": {"this_calculation": ["VASP, PBE single point, 2 runs (14 atoms): 31 s (4×4×4 k-mesh, spin-polarised, light settings) and 36 s (5×5×5 k-mesh) on 16 vCPUs (AMD EPYC).", "The learned potential PET-OMat, finite-difference Hessian to precondition DFT's relaxation (14 atoms): 10 s on 4 vCPUs (AMD EPYC).", "VASP, PBE relaxation (14 atoms, 4×4×4 k-mesh, 9 steps): 99 s on 16 vCPUs (AMD EPYC).", "VASP, PBE single point with band energies (14 atoms, 4×4×4 k-mesh, bands at 41 k-points): 1.9 min on 16 vCPUs (AMD EPYC).", "Together these used 75 vCPU-minutes."]}}